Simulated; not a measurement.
{"formula": "CeFe4P12", "space_group": "Im-3", "property": "the elastic constants, and the bulk, shear and Young's moduli", "method": {"name": "small strains, starting from the crystal as relaxed in revPBE", "program": "our DFT code", "run_in": "revPBE", "as_run": ["Our DFT code strained the relaxed crystal, in revPBE."], "in_general": "The cell is strained slightly along each independent direction, its atoms are relaxed, and the elastic constants are read from the stresses, in the ground state's own method and magnetic order. The moduli are Hill's means for a dense polycrystal at 0 K. They say how a perfect crystal gives at first, and nothing of when it yields or breaks. Our DFT code, VASP or ABINIT gives the forces and stresses, and our own scripts fit the constants to them. Outside our DFT code they also relax the atoms, and they correct VASP's stress for its cutoff."}, "notes": ["Our DFT code strained the relaxed crystal, in revPBE."], "structure": {"cell": {"a": 7.82}, "sites": [["Ce", "2a", 0, 0, 0], ["Fe", "8c", 0.25, 0.25, 0.25], ["P", "24g", 0, 0.1514, 0.351]], "relaxed_in": "revPBE", "starting_structure": "a calculated one from the Materials Project"}, "values": {"bulk_modulus_in_GPa": 154, "shear_modulus_in_GPa": 129, "Young's_modulus_in_GPa": 303}, "notes_on_the_results": {"notes": ["Elastic constants in GPa (atoms relaxed under strains of about 1%): C₁₁ = 337, C₁₂ = 62.0, C₄₄ = 124.", "A polycrystal, by Hill's mean: bulk modulus 154 GPa, shear modulus 129 GPa, Young's modulus 303 GPa, Poisson's ratio 0.17."]}, "run_times": {"this_calculation": ["Our DFT code, revPBE relaxation in a fixed cell for the elastic constants, 2 runs (17 atoms, 10×10×10 k-mesh, 4 steps): 63 to 66 s each on 16 vCPUs (AMD EPYC)."]}}